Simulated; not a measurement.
{"formula": "BaSrCu2S2F2", "space_group": "P4mm", "property": "effective masses", "method": {"name": "r²SCAN without spin–orbit coupling or phonons, as the bare bands' conductivity masses, averaged over each edge's carriers at 300 K", "program": "The DFT code and BoltzTraP2 26.3.1", "known_error": "In our tests against HSE06 with spin–orbit coupling, r²SCAN's mean masses were 8% off for the electrons of 12 semiconductors and 13% off for the holes of nine, which were mostly too light."}, "notes": ["A carrier's mass is the harmonic mean over directions.", "The distance to the next band is the least at one k-point, among the states within 0.1 eV of the edge.", "Spin–orbit coupling splits a degenerate valence top, and can make the holes' density-of-states mass lighter.", "Values are capped at 50 mₑ. A heavier mass is only rough, and the interpolation's noise can make it far too light.", "The remaining notes are on the crystal's structure and ground state.", "r²SCAN puts Cu's and Ag's filled d levels too high, so such a compound's gap is typically 0.6 to 1.1 eV too narrow, and can close."], "structure": {"cell": {"a": 4.012, "c": 8.879}, "sites": [["Ba", "1a", 0, 0, 0], ["Sr", "1b", 0.5, 0.5, 0.3485], ["Cu", "2c", 0.5, 0, 0.6664], ["S", "1a", 0, 0, 0.5169], ["S", "1b", 0.5, 0.5, 0.8195], ["F", "2c", 0.5, 0, 0.1887]], "relaxed_in": "r²SCAN", "starting_structure": "a calculated one from the Open Quantum Materials Database"}, "values": {"electron_mass_mₑ": 0.53, "electron_masses_by_direction_mₑ": {"in the ab plane": 0.37, "along c": 4.4}, "electron_density_of_states_mass_mₑ": 0.82, "effective_density_of_conduction_states_at_300_K_per_cm3": 1.9e+19, "conduction_bottom_at": "Γ", "distance_to_the_next_conduction_band_eV": 0.07, "hole_mass_mₑ": 1.4, "hole_masses_by_direction_mₑ": {"in the ab plane": 0.9, "along c": "over 50"}, "hole_density_of_states_mass_mₑ": 4.3, "effective_density_of_valence_states_at_300_K_per_cm3": 2.3e+20, "valence_top_at": "Γ", "distance_to_the_next_valence_band_eV": 0.0}, "ground_state": {"method": "r²SCAN", "program": "dft", "energy_above_hull_meV_per_atom": 8, "magnetic_order": "none"}, "notes_on_the_results": {"notes": ["Holes, whose edge lies at Γ: 0.90 mₑ in the ab plane and 190 along c, with a harmonic mean of 1.35. Their density-of-states mass, with all bands and valleys, is 4.34 mₑ. Two bands meet at the edge, to within 5 meV."]}, "run_times": {"this_property": ["r²SCAN single point with band energies, 4 runs (8 atoms, 64 k-points): from 7 s (bands at 1 k-point) to 17 s (bands at 111 k-points) on 4 vCPUs (AMD EPYC), summing to 50 s.", "r²SCAN single point with band energies, 3 runs (8 atoms, 64 k-points): from 7 s (bands at 219 k-points) to 11 s (bands at 320 k-points) on 16 vCPUs (AMD EPYC), summing to 28 s.", "BoltzTraP2, band interpolation and Boltzmann transport (8 atoms, 4 bands, 503 irreducible k-points): 26 s on 4 vCPUs (AMD EPYC).", "Together these used 13 vCPU-minutes."]}}